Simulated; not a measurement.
{"material": "amorphous Nd₁O₁.₀₉N₀.₂₇ on GaN", "family": "amorphous insulators on GaN and silicon carbide", "design": {"channel": "GaN", "host": "Nd", "guest": null, "share": 0.4, "nitrogen": 0.2}, "what": "one periodic stack of amorphous Nd₁O₁.₀₉N₀.₂₇ and GaN(0001), with two interfaces", "formula": "Ga120Nd41H18N133O51", "method": "Quenched from the melt with the learned potential PET-MAD, and partly relaxed in r²SCAN (our DFT code) with the channel's inner planes held. The barriers use this stack's line-up, HSE06 edges for the channel, and dielectric-dependent PBE0 edges for the vibrating glass. The channel is two mirrored halves, whose backs are capped with hydrogen and face each other across a gap.", "check_against_measurements": {"summary": "Barriers for holes were compared with 18 photoemission values from three groups, mostly of simple oxides on GaN. A change of insulator within one group's values was 0.63 eV off, against 1.03 eV for predicting no change, but among the metal oxides alone it was hardly better than predicting no change. Barriers for electrons failed the same check (1.6 eV off, no better than no change), and oxynitrides, the interface's own dipole and the other properties are unchecked.", "properties": {"barrier for holes": {"bar": "missed, with an error in a change of 0.63 eV, where 0.5 was allowed and predicting no change gives 1.03", "least_change_taken_as_resolved": "0.65 eV"}}, "failed": {"barrier for electrons": "an error in a change of 1.63 eV, against a bar of 0.50 and 1.60 for predicting no change"}}, "known_limit": "Against 12 measured cases on GaN and SiC, ten of this method's conduction edges were within about 0.8 eV, as often high as low. MgO's was about 3 eV too low, and that of an oxide of Al and Ti 1.5 eV too high. So a change in the barrier for electrons between insulators was no better than predicting none. Where our DFT code holds a lanthanide's 4f shell in the core, it uses pslibrary's PAW files with an added f projector. That projector was set by agreement with VASP, so a repeat in VASP isn't wholly independent.", "caveats": ["The learned potential treated Nd as La. DFT has Nd with its 4f shell in the core, so the edges leave out any 4f levels.", "By our own rule, a cell is partly crystallised if its cations' strongest Bragg peak is over half a perfect crystal's. Glassy ones have 0.15 to 0.4 of it, and some lie between.", "The hybrid's gaps of these glasses can miss those of real films by about 2 eV either way. Silica's is 9.9 eV against a measured 8.9 (Afanas'ev and Stesmans, 2000), and MgO's barriers on GaN are 2.3 eV for holes and 0.1 for electrons, against a measured 1.2 and 2.8 (Supardan and colleagues, 2019)."], "caution": "Some of these results are doubtful; see the notes after them.", "quench_ps": 13.8, "partly_crystallised": false, "strongest_bragg_peak_of_the_cations": 0.454, "barriers_ev": {"electrons": 0.614, "holes": -0.406}, "r2scan_gap_at_one_k_point_ev": 1.677, "largest_force_left_ev_angstrom": 0.168, "structure_from_learned_potential": {"lattice_angstrom": [[9.567, 5.524, 0.0], [-9.567, 5.524, 0.0], [0.0, 0.0, 50.051]], "sites_fractional": [["Ga", 0.0129, 0.5037, 0.5629], ["Ga", 0.1653, 0.8341, 0.5609], ["Ga", 0.9955, 0.9983, 0.5622], ["Ga", 0.1634, 0.3319, 0.5496], ["Ga", 0.3335, 0.6676, 0.5516], ["Ga", 0.3333, 0.1629, 0.561], ["Ga", 0.4876, 0.49, 0.5604], ["Ga", 0.6654, 0.8214, 0.5606], ["Ga", 0.4989, 0.9927, 0.5631], ["Ga", 0.666, 0.3305, 0.5605], ["Ga", 0.833, 0.6607, 0.5628], ["Ga", 0.8345, 0.1677, 0.5613], ["N", 0.1672, 0.6687, 0.5467], ["N", 0.3349, 0.9976, 0.5484], ["N", 0.1657, 0.1643, 0.5475], ["N", 0.3306, 0.4999, 0.5449], ["N", 0.5031, 0.8316, 0.5474], ["N", 0.4978, 0.3294, 0.5478], ["N", 0.6622, 0.6534, 0.548], ["N", 0.8295, 0.997, 0.5485], ["N", 0.664, 0.1608, 0.5486], ["N", 0.8401, 0.4971, 0.5493], ["N", 0.9967, 0.8325, 0.5487], ["N", 0.9976, 0.3339, 0.5466], ["Ga", 0.1638, 0.6668, 0.5075], ["Ga", 0.3342, 0.9994, 0.5092], ["Ga", 0.1665, 0.1623, 0.5076], ["Ga", 0.3359, 0.5009, 0.5056], ["Ga", 0.5036, 0.8367, 0.5078], ["Ga", 0.5002, 0.3326, 0.5088], ["Ga", 0.6671, 0.6649, 0.509], ["Ga", 0.8333, 0.9999, 0.5093], ["Ga", 0.6658, 0.1657, 0.5094], ["Ga", 0.834, 0.5001, 0.5097], ["Ga", 0.9987, 0.8327, 0.5094], ["Ga", 0.9958, 0.3335, 0.5073], ["N", 0.0, 0.5, 0.4959], ["N", 0.1667, 0.8333, 0.4959], ["N", 0.0, 0.0, 0.4959], ["N", 0.1667, 0.3333, 0.4959], ["N", 0.3333, 0.6667, 0.4959], ["N", 0.3333, 0.1667, 0.4959], ["N", 0.5, 0.5, 0.4959], ["N", 0.6667, 0.8333, 0.4959], ["N", 0.5, 0.0, 0.4959], ["N", 0.6667, 0.3333, 0.4959], ["N", 0.8333, 0.6667, 0.4959], ["N", 0.8333, 0.1667, 0.4959], ["Ga", 0.0, 0.5, 0.4568], ["Ga", 0.1667, 0.8333, 0.4568], ["Ga", 0.0, 0.0, 0.4568], ["Ga", 0.1667, 0.3333, 0.4568], ["Ga", 0.3333, 0.6667, 0.4568], ["Ga", 0.3333, 0.1667, 0.4568], ["Ga", 0.5, 0.5, 0.4568], ["Ga", 0.6667, 0.8333, 0.4568], ["Ga", 0.5, 0.0, 0.4568], ["Ga", 0.6667, 0.3333, 0.4568], ["Ga", 0.8333, 0.6667, 0.4568], ["Ga", 0.8333, 0.1667, 0.4568], ["N", 0.1667, 0.6667, 0.444], ["N", 0.3333, 1.0, 0.444], ["N", 0.1667, 0.1667, 0.444], ["N", 0.3333, 0.5, 0.444], ["N", 0.5, 0.8333, 0.444], ["N", 0.5, 0.3333, 0.444], ["N", 0.6667, 0.6667, 0.444], ["N", 0.8333, 1.0, 0.444], ["N", 0.6667, 0.1667, 0.444], ["N", 0.8333, 0.5, 0.444], ["N", 0.0, 0.8333, 0.444], ["N", 1.0, 0.3333, 0.444], ["Ga", 0.1667, 0.6667, 0.4049], ["Ga", 0.3333, 1.0, 0.4049], ["Ga", 0.1667, 0.1667, 0.4049], ["Ga", 0.3333, 0.5, 0.4049], ["Ga", 0.5, 0.8333, 0.4049], ["Ga", 0.5, 0.3333, 0.4049], ["Ga", 0.6667, 0.6667, 0.4049], ["Ga", 0.8333, 1.0, 0.4049], ["Ga", 0.6667, 0.1667, 0.4049], ["Ga", 0.8333, 0.5, 0.4049], ["Ga", 0.0, 0.8333, 0.4049], ["Ga", 1.0, 0.3333, 0.4049], ["N", 0.0, 0.5, 0.3921], ["N", 0.1667, 0.8333, 0.3921], ["N", 0.0, 0.0, 0.3921], ["N", 0.1667, 0.3333, 0.3921], ["N", 0.3333, 0.6667, 0.3921], ["N", 0.3333, 0.1667, 0.3921], ["N", 0.5, 0.5, 0.3921], ["N", 0.6667, 0.8333, 0.3921], ["N", 0.5, 0.0, 0.3921], ["N", 0.6667, 0.3333, 0.3921], ["N", 0.8333, 0.6667, 0.3921], ["N", 0.8333, 0.1667, 0.3921], ["Ga", 0.0, 0.5, 0.353], ["Ga", 0.1667, 0.8333, 0.353], ["Ga", 0.0, 0.0, 0.353], ["Ga", 0.1667, 0.3333, 0.353], ["Ga", 0.3333, 0.6667, 0.353], ["Ga", 0.3333, 0.1667, 0.353], ["Ga", 0.5, 0.5, 0.353], ["Ga", 0.6667, 0.8333, 0.353], ["Ga", 0.5, 0.0, 0.353], ["Ga", 0.6667, 0.3333, 0.353], ["Ga", 0.8333, 0.6667, 0.353], ["Ga", 0.8333, 0.1667, 0.353], ["N", 0.1667, 0.6667, 0.3402], ["N", 0.3333, 1.0, 0.3402], ["N", 0.1667, 0.1667, 0.3402], ["N", 0.3333, 0.5, 0.3402], ["N", 0.5, 0.8333, 0.3402], ["N", 0.5, 0.3333, 0.3402], ["N", 0.6667, 0.6667, 0.3402], ["N", 0.8333, 1.0, 0.3402], ["N", 0.6667, 0.1667, 0.3402], ["N", 0.8333, 0.5, 0.3402], ["N", 0.0, 0.8333, 0.3402], ["N", 1.0, 0.3333, 0.3402], ["H", 0.3333, 1.0, 0.3198], ["H", 0.1667, 0.1667, 0.3198], ["H", 0.3333, 0.5, 0.3198], ["H", 0.5, 0.8333, 0.3198], ["H", 0.6667, 0.6667, 0.3198], ["H", 0.6667, 0.1667, 0.3198], ["H", 0.8333, 0.5, 0.3198], ["H", 0.0, 0.8333, 0.3198], ["H", 1.0, 0.3333, 0.3198], ["Ga", 0.0014, 0.5181, 0.9965], ["Ga", 0.1647, 0.8425, 0.0087], ["Ga", 0.0158, 0.9997, 0.9979], ["Ga", 0.1889, 0.3402, 0.0014], ["Ga", 0.3346, 0.6688, 0.9986], ["Ga", 0.3292, 0.185, 0.0018], ["Ga", 0.4812, 0.4822, 0.0034], ["Ga", 0.6673, 0.8445, 0.9974], ["Ga", 0.4908, 0.0041, 0.9984], ["Ga", 0.6646, 0.3317, 0.9966], ["Ga", 0.8175, 0.6627, 0.9986], ["Ga", 0.8513, 0.1716, 0.9999], ["N", 0.1718, 0.6758, 0.0126], ["N", 0.3326, 0.0135, 0.0134], ["N", 0.1606, 0.1667, 0.0155], ["N", 0.3336, 0.5116, 0.016], ["N", 0.4986, 0.8406, 0.0111], ["N", 0.5064, 0.3314, 0.0151], ["N", 0.6515, 0.6658, 0.0114], ["N", 0.8418, 0.9988, 0.0111], ["N", 0.6725, 0.1651, 0.01], ["N", 0.8287, 0.5002, 0.0114], ["N", 0.9881, 0.8249, 0.0138], ["N", 0.0141, 0.3483, 0.0101], ["Ga", 0.1673, 0.6647, 0.0523], ["Ga", 0.3362, 0.0038, 0.053], ["Ga", 0.1653, 0.166, 0.0533], ["Ga", 0.3332, 0.5016, 0.0536], ["Ga", 0.5, 0.8338, 0.0509], ["Ga", 0.5021, 0.3331, 0.0531], ["Ga", 0.6645, 0.6671, 0.0512], ["Ga", 0.8344, 0.9994, 0.051], ["Ga", 0.6678, 0.1672, 0.0506], ["Ga", 0.8324, 0.4997, 0.0507], ["Ga", 0.9956, 0.8322, 0.0529], ["Ga", 0.0027, 0.3363, 0.0508], ["N", 0.0, 0.5, 0.0647], ["N", 0.1667, 0.8333, 0.0647], ["N", 0.0, 0.0, 0.0647], ["N", 0.1667, 0.3333, 0.0647], ["N", 0.3333, 0.6667, 0.0647], ["N", 0.3333, 0.1667, 0.0647], ["N", 0.5, 0.5, 0.0647], ["N", 0.6667, 0.8333, 0.0647], ["N", 0.5, 0.0, 0.0647], ["N", 0.6667, 0.3333, 0.0647], ["N", 0.8333, 0.6667, 0.0647], ["N", 0.8333, 0.1667, 0.0647], ["Ga", 0.0, 0.5, 0.1038], ["Ga", 0.1667, 0.8333, 0.1038], ["Ga", 0.0, 0.0, 0.1038], ["Ga", 0.1667, 0.3333, 0.1038], ["Ga", 0.3333, 0.6667, 0.1038], ["Ga", 0.3333, 0.1667, 0.1038], ["Ga", 0.5, 0.5, 0.1038], ["Ga", 0.6667, 0.8333, 0.1038], ["Ga", 0.5, 0.0, 0.1038], ["Ga", 0.6667, 0.3333, 0.1038], ["Ga", 0.8333, 0.6667, 0.1038], ["Ga", 0.8333, 0.1667, 0.1038], ["N", 0.1667, 0.6667, 0.1166], ["N", 0.3333, 1.0, 0.1166], ["N", 0.1667, 0.1667, 0.1166], ["N", 0.3333, 0.5, 0.1166], ["N", 0.5, 0.8333, 0.1166], ["N", 0.5, 0.3333, 0.1166], ["N", 0.6667, 0.6667, 0.1166], ["N", 0.8333, 1.0, 0.1166], ["N", 0.6667, 0.1667, 0.1166], ["N", 0.8333, 0.5, 0.1166], ["N", 0.0, 0.8333, 0.1166], ["N", 1.0, 0.3333, 0.1166], ["Ga", 0.1667, 0.6667, 0.1557], ["Ga", 0.3333, 1.0, 0.1557], ["Ga", 0.1667, 0.1667, 0.1557], ["Ga", 0.3333, 0.5, 0.1557], ["Ga", 0.5, 0.8333, 0.1557], ["Ga", 0.5, 0.3333, 0.1557], ["Ga", 0.6667, 0.6667, 0.1557], ["Ga", 0.8333, 1.0, 0.1557], ["Ga", 0.6667, 0.1667, 0.1557], ["Ga", 0.8333, 0.5, 0.1557], ["Ga", 0.0, 0.8333, 0.1557], ["Ga", 1.0, 0.3333, 0.1557], ["N", 0.0, 0.5, 0.1685], ["N", 0.1667, 0.8333, 0.1685], ["N", 0.0, 0.0, 0.1685], ["N", 0.1667, 0.3333, 0.1685], ["N", 0.3333, 0.6667, 0.1685], ["N", 0.3333, 0.1667, 0.1685], ["N", 0.5, 0.5, 0.1685], ["N", 0.6667, 0.8333, 0.1685], ["N", 0.5, 0.0, 0.1685], ["N", 0.6667, 0.3333, 0.1685], ["N", 0.8333, 0.6667, 0.1685], ["N", 0.8333, 0.1667, 0.1685], ["Ga", 0.0, 0.5, 0.2076], ["Ga", 0.1667, 0.8333, 0.2076], ["Ga", 0.0, 0.0, 0.2076], ["Ga", 0.1667, 0.3333, 0.2076], ["Ga", 0.3333, 0.6667, 0.2076], ["Ga", 0.3333, 0.1667, 0.2076], ["Ga", 0.5, 0.5, 0.2076], ["Ga", 0.6667, 0.8333, 0.2076], ["Ga", 0.5, 0.0, 0.2076], ["Ga", 0.6667, 0.3333, 0.2076], ["Ga", 0.8333, 0.6667, 0.2076], ["Ga", 0.8333, 0.1667, 0.2076], ["N", 0.1667, 0.6667, 0.2204], ["N", 0.3333, 1.0, 0.2204], ["N", 0.1667, 0.1667, 0.2204], ["N", 0.3333, 0.5, 0.2204], ["N", 0.5, 0.8333, 0.2204], ["N", 0.5, 0.3333, 0.2204], ["N", 0.6667, 0.6667, 0.2204], ["N", 0.8333, 1.0, 0.2204], ["N", 0.6667, 0.1667, 0.2204], ["N", 0.8333, 0.5, 0.2204], ["N", 0.0, 0.8333, 0.2204], ["N", 1.0, 0.3333, 0.2204], ["H", 0.3333, 1.0, 0.2407], ["H", 0.1667, 0.1667, 0.2407], ["H", 0.3333, 0.5, 0.2407], ["H", 0.5, 0.8333, 0.2407], ["H", 0.6667, 0.6667, 0.2407], ["H", 0.6667, 0.1667, 0.2407], ["H", 0.8333, 0.5, 0.2407], ["H", 0.0, 0.8333, 0.2407], ["H", 1.0, 0.3333, 0.2407], ["O", 0.8152, 0.565, 0.7865], ["Nd", 0.6741, 0.5176, 0.7469], ["O", 0.8324, 0.6513, 0.5995], ["O", 0.8786, 0.3395, 0.9185], ["Nd", 0.6343, 0.8421, 0.7459], ["N", 0.1676, 0.8933, 0.7183], ["Nd", 0.4794, 0.1443, 0.6242], ["Nd", 0.7369, 0.707, 0.809], ["O", 0.9018, 0.1799, 0.9632], ["O", 0.097, 0.2209, 0.9184], ["N", 0.857, 0.616, 0.6635], ["Nd", 0.8533, 0.3801, 0.6214], ["N", 0.6333, 0.3088, 0.9591], ["N", 0.0169, 0.5642, 0.9596], ["N", 0.0969, 0.9923, 0.964], ["O", 0.7903, 0.5127, 0.8859], ["Nd", 0.3993, 0.2279, 0.9399], ["Nd", 0.6131, 0.2323, 0.8098], ["Nd", 0.2722, 0.7386, 0.6249], ["Nd", 0.7909, 0.2349, 0.7454], ["N", 0.5572, 0.7078, 0.6538], ["O", 0.3394, 0.6409, 0.9615], ["O", 0.4039, 0.0271, 0.8198], ["N", 0.7014, 0.1673, 0.6494], ["Nd", 0.1342, 0.4192, 0.8211], ["O", 0.2978, 0.4337, 0.8598], ["Nd", 0.6579, 0.8687, 0.8688], ["Nd", 0.5459, 0.4627, 0.8744], ["O", 0.7593, 0.1814, 0.8322], ["O", 0.2184, 0.6284, 0.7971], ["Nd", 0.1325, 0.8048, 0.9457], ["Nd", 0.24, 0.065, 0.6848], ["O", 0.0853, 0.1164, 0.7096], ["Nd", 0.3919, 0.5697, 0.683], ["Nd", 0.4286, 0.8304, 0.8078], ["O", 0.9495, 0.907, 0.7983], ["O", 0.0028, 0.0237, 0.5986], ["O", 0.4929, 0.6887, 0.9036], ["O", 0.4066, 0.7982, 0.8543], ["N", 0.3418, 0.3513, 0.9742], ["Nd", 0.5572, 0.9845, 0.6834], ["Nd", 0.073, 0.6834, 0.6896], ["O", 0.3489, 0.1869, 0.8939], ["O", 0.6533, 0.7881, 0.5963], ["Nd", 0.9268, 0.9851, 0.9358], ["O", 0.6646, 0.8674, 0.9592], ["O", 0.4766, 0.1331, 0.7002], ["Nd", 0.8639, 0.0817, 0.8052], ["Nd", 0.0076, 0.8432, 0.6258], ["O", 0.0907, 0.1864, 0.8258], ["Nd", 0.6691, 0.3839, 0.6823], ["O", 0.4898, 0.9617, 0.5998], ["O", 0.2375, 0.0775, 0.7695], ["N", 0.8828, 0.471, 0.7297], ["Nd", 0.2673, 0.6125, 0.879], ["Nd", 0.6096, 0.5734, 0.6214], ["Nd", 0.8028, 0.3171, 0.8731], ["O", 0.3124, 0.1579, 0.5976], ["Nd", 0.1435, 0.1755, 0.8767], ["O", 0.7461, 0.0788, 0.7091], ["Nd", 0.7611, 0.7539, 0.6828], ["O", 0.1594, 0.8139, 0.5969], ["O", 0.1514, 0.9661, 0.8583], ["O", 0.5986, 0.2678, 0.7608], ["O", 0.2099, 0.6081, 0.6653], ["O", 0.4387, 0.9947, 0.9619], ["Nd", 0.3932, 0.0468, 0.7459], ["Nd", 0.1768, 0.0346, 0.8136], ["O", 0.494, 0.7741, 0.7085], ["O", 0.547, 0.451, 0.9209], ["O", 0.588, 0.6433, 0.7715], ["O", 0.6608, 0.876, 0.8186], ["Nd", 0.4582, 0.8482, 0.9306], ["O", 0.53, 0.352, 0.6473], ["N", 0.7029, 0.6885, 0.856], ["O", 0.9588, 0.7842, 0.9193], ["O", 0.527, 0.9637, 0.7678], ["O", 0.4116, 0.4577, 0.5946], ["O", 0.7689, 0.6626, 0.9631], ["O", 0.8639, 0.1992, 0.5975], ["Nd", 0.0179, 0.9674, 0.7453], ["O", 0.069, 0.5099, 0.5983], ["N", 0.2177, 0.8853, 0.6532], ["O", 0.6578, 0.3219, 0.5973], ["Nd", 0.0748, 0.3878, 0.9444], ["O", 0.846, 0.0486, 0.7604], ["Nd", 0.3986, 0.0252, 0.8716], ["Nd", 0.1882, 0.2614, 0.6127], ["Nd", 0.5419, 0.6118, 0.9476], ["O", 0.2585, 0.7995, 0.9063], ["O", 0.8032, 0.7789, 0.7299], ["Nd", 0.0084, 0.5715, 0.7701], ["Nd", 0.9314, 0.7668, 0.8747], ["O", 0.5825, 0.5135, 0.7026], ["O", 0.0468, 0.4693, 0.857], ["O", 0.5812, 0.2905, 0.8514], ["O", 0.9419, 0.3441, 0.7847], ["O", 0.1826, 0.2686, 0.6554], ["N", 0.594, 0.0469, 0.8991], ["Nd", 0.7429, 0.9842, 0.622], ["Nd", 0.6966, 0.1523, 0.9424], ["N", 0.893, 0.9648, 0.6559], ["Nd", 0.8027, 0.5126, 0.9338], ["Nd", 0.9618, 0.1627, 0.68], ["O", 0.8981, 0.9654, 0.8857]]}, "structure_after_r2scan": {"lattice_angstrom": [[9.567, 5.524, 0.0], [-9.567, 5.524, 0.0], [0.0, 0.0, 50.051]], "sites_fractional": [["Ga", 0.0103, 0.4994, 0.5631], ["Ga", 0.1634, 0.8304, 0.5626], ["Ga", 0.9967, 0.9975, 0.5634], ["Ga", 0.162, 0.3323, 0.551], ["Ga", 0.3329, 0.6665, 0.5535], ["Ga", 0.3342, 0.1627, 0.5616], ["Ga", 0.4872, 0.4892, 0.5608], ["Ga", 0.6641, 0.8214, 0.5613], ["Ga", 0.4961, 0.9917, 0.5635], ["Ga", 0.6669, 0.3304, 0.5609], ["Ga", 0.834, 0.6633, 0.5638], ["Ga", 0.8318, 0.162, 0.5609], ["N", 0.1662, 0.6663, 0.5473], ["N", 0.3317, 0.9952, 0.5488], ["N", 0.1659, 0.165, 0.5482], ["N", 0.3301, 0.4994, 0.5452], ["N", 0.5017, 0.8311, 0.5475], ["N", 0.4986, 0.3293, 0.5479], ["N", 0.6615, 0.6533, 0.5484], ["N", 0.8304, 0.9938, 0.5485], ["N", 0.6624, 0.1593, 0.5486], ["N", 0.8398, 0.4986, 0.5496], ["N", 0.998, 0.8326, 0.549], ["N", 0.9944, 0.3297, 0.5462], ["Ga", 0.1642, 0.6669, 0.5083], ["Ga", 0.3334, 0.9987, 0.5097], ["Ga", 0.1664, 0.1628, 0.5083], ["Ga", 0.3355, 0.5011, 0.5063], ["Ga", 0.5029, 0.8361, 0.5083], ["Ga", 0.5003, 0.3327, 0.5091], ["Ga", 0.6671, 0.6649, 0.5096], ["Ga", 0.8334, 0.9992, 0.5095], ["Ga", 0.6653, 0.1654, 0.5096], ["Ga", 0.8341, 0.5006, 0.5101], ["Ga", 0.999, 0.8328, 0.51], ["Ga", 0.996, 0.3332, 0.5076], ["N", 0.0, 0.5, 0.4959], ["N", 0.1667, 0.8333, 0.4959], ["N", 0.0, 0.0, 0.4959], ["N", 0.1667, 0.3333, 0.4959], ["N", 0.3333, 0.6667, 0.4959], ["N", 0.3333, 0.1667, 0.4959], ["N", 0.5, 0.5, 0.4959], ["N", 0.6667, 0.8333, 0.4959], ["N", 0.5, 0.0, 0.4959], ["N", 0.6667, 0.3333, 0.4959], ["N", 0.8333, 0.6667, 0.4959], ["N", 0.8333, 0.1667, 0.4959], ["Ga", 0.0, 0.5, 0.4568], ["Ga", 0.1667, 0.8333, 0.4568], ["Ga", 0.0, 0.0, 0.4568], ["Ga", 0.1667, 0.3333, 0.4568], ["Ga", 0.3333, 0.6667, 0.4568], ["Ga", 0.3333, 0.1667, 0.4568], ["Ga", 0.5, 0.5, 0.4568], ["Ga", 0.6667, 0.8333, 0.4568], ["Ga", 0.5, 0.0, 0.4568], ["Ga", 0.6667, 0.3333, 0.4568], ["Ga", 0.8333, 0.6667, 0.4568], ["Ga", 0.8333, 0.1667, 0.4568], ["N", 0.1667, 0.6667, 0.444], ["N", 0.3333, 1.0, 0.444], ["N", 0.1667, 0.1667, 0.444], ["N", 0.3333, 0.5, 0.444], ["N", 0.5, 0.8333, 0.444], ["N", 0.5, 0.3333, 0.444], ["N", 0.6667, 0.6667, 0.444], ["N", 0.8333, 1.0, 0.444], ["N", 0.6667, 0.1667, 0.444], ["N", 0.8333, 0.5, 0.444], ["N", 0.0, 0.8333, 0.444], ["N", 1.0, 0.3333, 0.444], ["Ga", 0.1667, 0.6667, 0.4049], ["Ga", 0.3333, 1.0, 0.4049], ["Ga", 0.1667, 0.1667, 0.4049], ["Ga", 0.3333, 0.5, 0.4049], ["Ga", 0.5, 0.8333, 0.4049], ["Ga", 0.5, 0.3333, 0.4049], ["Ga", 0.6667, 0.6667, 0.4049], ["Ga", 0.8333, 1.0, 0.4049], ["Ga", 0.6667, 0.1667, 0.4049], ["Ga", 0.8333, 0.5, 0.4049], ["Ga", 0.0, 0.8333, 0.4049], ["Ga", 1.0, 0.3333, 0.4049], ["N", 0.0, 0.5, 0.3921], ["N", 0.1667, 0.8333, 0.3921], ["N", 0.0, 0.0, 0.3921], ["N", 0.1667, 0.3333, 0.3921], ["N", 0.3333, 0.6667, 0.3921], ["N", 0.3333, 0.1667, 0.3921], ["N", 0.5, 0.5, 0.3921], ["N", 0.6667, 0.8333, 0.3921], ["N", 0.5, 0.0, 0.3921], ["N", 0.6667, 0.3333, 0.3921], ["N", 0.8333, 0.6667, 0.3921], ["N", 0.8333, 0.1667, 0.3921], ["Ga", 0.0, 0.5, 0.353], ["Ga", 0.1667, 0.8333, 0.353], ["Ga", 0.0, 0.0, 0.353], ["Ga", 0.1667, 0.3333, 0.353], ["Ga", 0.3333, 0.6667, 0.353], ["Ga", 0.3333, 0.1667, 0.353], ["Ga", 0.5, 0.5, 0.353], ["Ga", 0.6667, 0.8333, 0.353], ["Ga", 0.5, 0.0, 0.353], ["Ga", 0.6667, 0.3333, 0.353], ["Ga", 0.8333, 0.6667, 0.353], ["Ga", 0.8333, 0.1667, 0.353], ["N", 0.1667, 0.6667, 0.3402], ["N", 0.3333, 1.0, 0.3402], ["N", 0.1667, 0.1667, 0.3402], ["N", 0.3333, 0.5, 0.3402], ["N", 0.5, 0.8333, 0.3402], ["N", 0.5, 0.3333, 0.3402], ["N", 0.6667, 0.6667, 0.3402], ["N", 0.8333, 1.0, 0.3402], ["N", 0.6667, 0.1667, 0.3402], ["N", 0.8333, 0.5, 0.3402], ["N", 0.0, 0.8333, 0.3402], ["N", 1.0, 0.3333, 0.3402], ["H", 0.3333, 1.0, 0.3198], ["H", 0.1667, 0.1667, 0.3198], ["H", 0.3333, 0.5, 0.3198], ["H", 0.5, 0.8333, 0.3198], ["H", 0.6667, 0.6667, 0.3198], ["H", 0.6667, 0.1667, 0.3198], ["H", 0.8333, 0.5, 0.3198], ["H", 0.0, 0.8333, 0.3198], ["H", 1.0, 0.3333, 0.3198], ["Ga", 0.0074, 0.5195, 0.9961], ["Ga", 0.1608, 0.8571, 0.0014], ["Ga", 0.015, 0.9943, 0.0004], ["Ga", 0.19, 0.3395, 0.0013], ["Ga", 0.337, 0.671, 0.9979], ["Ga", 0.3316, 0.1828, 0.0013], ["Ga", 0.4817, 0.4814, 0.0033], ["Ga", 0.6692, 0.8422, 0.9971], ["Ga", 0.4924, 0.0018, 0.9986], ["Ga", 0.6673, 0.3302, 0.9971], ["Ga", 0.8195, 0.662, 0.999], ["Ga", 0.8535, 0.1706, 0.0005], ["N", 0.1751, 0.6856, 0.0107], ["N", 0.3361, 0.014, 0.0132], ["N", 0.1628, 0.1663, 0.0153], ["N", 0.3338, 0.5114, 0.0156], ["N", 0.5026, 0.8399, 0.0112], ["N", 0.5086, 0.3322, 0.0151], ["N", 0.6522, 0.6642, 0.0112], ["N", 0.8425, 0.9975, 0.0115], ["N", 0.675, 0.1636, 0.0104], ["N", 0.8325, 0.4997, 0.0112], ["N", 0.984, 0.8204, 0.0155], ["N", 0.0159, 0.3475, 0.0103], ["Ga", 0.1681, 0.6692, 0.0505], ["Ga", 0.3344, 0.002, 0.052], ["Ga", 0.1659, 0.1664, 0.0532], ["Ga", 0.3331, 0.5021, 0.0533], ["Ga", 0.5002, 0.8337, 0.0507], ["Ga", 0.502, 0.3327, 0.0529], ["Ga", 0.665, 0.6671, 0.051], ["Ga", 0.8344, 0.9987, 0.0512], ["Ga", 0.6673, 0.1664, 0.0505], ["Ga", 0.8331, 0.4999, 0.0505], ["Ga", 0.9975, 0.831, 0.0531], ["Ga", 0.0034, 0.3371, 0.0507], ["N", 0.0, 0.5, 0.0647], ["N", 0.1667, 0.8333, 0.0647], ["N", 0.0, 0.0, 0.0647], ["N", 0.1667, 0.3333, 0.0647], ["N", 0.3333, 0.6667, 0.0647], ["N", 0.3333, 0.1667, 0.0647], ["N", 0.5, 0.5, 0.0647], ["N", 0.6667, 0.8333, 0.0647], ["N", 0.5, 0.0, 0.0647], ["N", 0.6667, 0.3333, 0.0647], ["N", 0.8333, 0.6667, 0.0647], ["N", 0.8333, 0.1667, 0.0647], ["Ga", 0.0, 0.5, 0.1038], ["Ga", 0.1667, 0.8333, 0.1038], ["Ga", 0.0, 0.0, 0.1038], ["Ga", 0.1667, 0.3333, 0.1038], ["Ga", 0.3333, 0.6667, 0.1038], ["Ga", 0.3333, 0.1667, 0.1038], ["Ga", 0.5, 0.5, 0.1038], ["Ga", 0.6667, 0.8333, 0.1038], ["Ga", 0.5, 0.0, 0.1038], ["Ga", 0.6667, 0.3333, 0.1038], ["Ga", 0.8333, 0.6667, 0.1038], ["Ga", 0.8333, 0.1667, 0.1038], ["N", 0.1667, 0.6667, 0.1166], ["N", 0.3333, 1.0, 0.1166], ["N", 0.1667, 0.1667, 0.1166], ["N", 0.3333, 0.5, 0.1166], ["N", 0.5, 0.8333, 0.1166], ["N", 0.5, 0.3333, 0.1166], ["N", 0.6667, 0.6667, 0.1166], ["N", 0.8333, 1.0, 0.1166], ["N", 0.6667, 0.1667, 0.1166], ["N", 0.8333, 0.5, 0.1166], ["N", 0.0, 0.8333, 0.1166], ["N", 1.0, 0.3333, 0.1166], ["Ga", 0.1667, 0.6667, 0.1557], ["Ga", 0.3333, 1.0, 0.1557], ["Ga", 0.1667, 0.1667, 0.1557], ["Ga", 0.3333, 0.5, 0.1557], ["Ga", 0.5, 0.8333, 0.1557], ["Ga", 0.5, 0.3333, 0.1557], ["Ga", 0.6667, 0.6667, 0.1557], ["Ga", 0.8333, 1.0, 0.1557], ["Ga", 0.6667, 0.1667, 0.1557], ["Ga", 0.8333, 0.5, 0.1557], ["Ga", 0.0, 0.8333, 0.1557], ["Ga", 1.0, 0.3333, 0.1557], ["N", 0.0, 0.5, 0.1685], ["N", 0.1667, 0.8333, 0.1685], ["N", 0.0, 0.0, 0.1685], ["N", 0.1667, 0.3333, 0.1685], ["N", 0.3333, 0.6667, 0.1685], ["N", 0.3333, 0.1667, 0.1685], ["N", 0.5, 0.5, 0.1685], ["N", 0.6667, 0.8333, 0.1685], ["N", 0.5, 0.0, 0.1685], ["N", 0.6667, 0.3333, 0.1685], ["N", 0.8333, 0.6667, 0.1685], ["N", 0.8333, 0.1667, 0.1685], ["Ga", 0.0, 0.5, 0.2076], ["Ga", 0.1667, 0.8333, 0.2076], ["Ga", 0.0, 0.0, 0.2076], ["Ga", 0.1667, 0.3333, 0.2076], ["Ga", 0.3333, 0.6667, 0.2076], ["Ga", 0.3333, 0.1667, 0.2076], ["Ga", 0.5, 0.5, 0.2076], ["Ga", 0.6667, 0.8333, 0.2076], ["Ga", 0.5, 0.0, 0.2076], ["Ga", 0.6667, 0.3333, 0.2076], ["Ga", 0.8333, 0.6667, 0.2076], ["Ga", 0.8333, 0.1667, 0.2076], ["N", 0.1667, 0.6667, 0.2204], ["N", 0.3333, 1.0, 0.2204], ["N", 0.1667, 0.1667, 0.2204], ["N", 0.3333, 0.5, 0.2204], ["N", 0.5, 0.8333, 0.2204], ["N", 0.5, 0.3333, 0.2204], ["N", 0.6667, 0.6667, 0.2204], ["N", 0.8333, 1.0, 0.2204], ["N", 0.6667, 0.1667, 0.2204], ["N", 0.8333, 0.5, 0.2204], ["N", 0.0, 0.8333, 0.2204], ["N", 1.0, 0.3333, 0.2204], ["H", 0.3333, 1.0, 0.2407], ["H", 0.1667, 0.1667, 0.2407], ["H", 0.3333, 0.5, 0.2407], ["H", 0.5, 0.8333, 0.2407], ["H", 0.6667, 0.6667, 0.2407], ["H", 0.6667, 0.1667, 0.2407], ["H", 0.8333, 0.5, 0.2407], ["H", 0.0, 0.8333, 0.2407], ["H", 1.0, 0.3333, 0.2407], ["O", 0.8371, 0.5732, 0.7889], ["Nd", 0.7142, 0.5467, 0.747], ["O", 0.8331, 0.6697, 0.6003], ["O", 0.8792, 0.3268, 0.92], ["Nd", 0.6465, 0.8363, 0.7494], ["N", 0.183, 0.8863, 0.7206], ["Nd", 0.4818, 0.146, 0.6257], ["Nd", 0.755, 0.7095, 0.8098], ["O", 0.9035, 0.1694, 0.964], ["O", 0.1011, 0.1869, 0.922], ["N", 0.8724, 0.6317, 0.6665], ["Nd", 0.8503, 0.3527, 0.6207], ["N", 0.6401, 0.305, 0.9597], ["N", 0.0257, 0.5529, 0.9587], ["N", 0.1179, 0.9573, 0.97], ["O", 0.8056, 0.5118, 0.8883], ["Nd", 0.4147, 0.2316, 0.9402], ["Nd", 0.6407, 0.2321, 0.8127], ["Nd", 0.2923, 0.776, 0.6277], ["Nd", 0.8246, 0.261, 0.7459], ["N", 0.5773, 0.7085, 0.6528], ["O", 0.3594, 0.6479, 0.9613], ["O", 0.4335, 0.0252, 0.822], ["N", 0.6971, 0.1494, 0.6473], ["Nd", 0.0904, 0.3976, 0.8246], ["O", 0.3199, 0.4105, 0.8701], ["Nd", 0.6689, 0.8535, 0.8698], ["Nd", 0.5632, 0.4561, 0.8756], ["O", 0.8292, 0.2292, 0.8317], ["O", 0.212, 0.622, 0.8065], ["Nd", 0.1514, 0.7839, 0.9435], ["Nd", 0.2716, 0.0611, 0.6889], ["O", 0.1168, 0.117, 0.7113], ["Nd", 0.4104, 0.5947, 0.6821], ["Nd", 0.4312, 0.8181, 0.8105], ["O", 0.9634, 0.9136, 0.7992], ["O", 0.0095, 0.0224, 0.5998], ["O", 0.5166, 0.6897, 0.9051], ["O", 0.4319, 0.7936, 0.8564], ["N", 0.345, 0.3481, 0.974], ["Nd", 0.6052, 0.0189, 0.6865], ["Nd", 0.0674, 0.6707, 0.696], ["O", 0.3554, 0.1618, 0.8962], ["O", 0.6458, 0.7908, 0.5967], ["Nd", 0.9369, 0.9569, 0.937], ["O", 0.6784, 0.8638, 0.9587], ["O", 0.4997, 0.1363, 0.7047], ["Nd", 0.8777, 0.0732, 0.8053], ["Nd", 0.0117, 0.8459, 0.6286], ["O", 0.1052, 0.1895, 0.8274], ["Nd", 0.6807, 0.406, 0.6818], ["O", 0.4747, 0.9584, 0.5998], ["O", 0.2475, 0.0523, 0.7724], ["N", 0.9164, 0.506, 0.7316], ["Nd", 0.2929, 0.6031, 0.8797], ["Nd", 0.613, 0.5758, 0.621], ["Nd", 0.8148, 0.3166, 0.876], ["O", 0.3236, 0.1632, 0.5978], ["Nd", 0.1655, 0.1696, 0.8799], ["O", 0.8085, 0.1489, 0.7063], ["Nd", 0.7671, 0.764, 0.685], ["O", 0.146, 0.7957, 0.5982], ["O", 0.1556, 0.9535, 0.8587], ["O", 0.6243, 0.2402, 0.7652], ["O", 0.2431, 0.6533, 0.6702], ["O", 0.4526, 0.9863, 0.9616], ["Nd", 0.4127, 0.0371, 0.7492], ["Nd", 0.1837, 0.0386, 0.8158], ["O", 0.5676, 0.8009, 0.7066], ["O", 0.5573, 0.4462, 0.9215], ["O", 0.6086, 0.6435, 0.7735], ["O", 0.6765, 0.8825, 0.8194], ["Nd", 0.4775, 0.8478, 0.9294], ["O", 0.542, 0.3611, 0.6472], ["N", 0.7139, 0.6777, 0.8557], ["O", 0.9742, 0.7729, 0.9211], ["O", 0.4802, 0.8907, 0.766], ["O", 0.4121, 0.4582, 0.595], ["O", 0.7723, 0.6573, 0.963], ["O", 0.8572, 0.1794, 0.597], ["Nd", 0.0465, 0.9628, 0.7453], ["O", 0.0597, 0.4828, 0.5973], ["N", 0.2646, 0.9442, 0.6492], ["O", 0.6658, 0.3233, 0.5974], ["Nd", 0.0687, 0.3639, 0.9432], ["O", 0.8346, 0.0522, 0.7616], ["Nd", 0.413, 0.0144, 0.8722], ["Nd", 0.2005, 0.2638, 0.6134], ["Nd", 0.5493, 0.6082, 0.9473], ["O", 0.2775, 0.7837, 0.9058], ["O", 0.825, 0.7793, 0.7324], ["Nd", 0.0325, 0.5858, 0.7738], ["Nd", 0.9385, 0.7604, 0.8764], ["O", 0.5985, 0.5205, 0.7051], ["O", 0.0596, 0.4566, 0.8658], ["O", 0.5987, 0.2849, 0.8538], ["O", 0.969, 0.361, 0.7834], ["O", 0.1966, 0.3103, 0.6554], ["N", 0.6079, 0.0457, 0.8999], ["Nd", 0.7547, 0.9777, 0.6243], ["Nd", 0.7027, 0.1476, 0.9435], ["N", 0.9072, 0.9668, 0.6573], ["Nd", 0.8104, 0.5067, 0.9351], ["Nd", 0.0005, 0.1687, 0.6815], ["O", 0.8959, 0.94, 0.8904]]}, "definitions": "The barrier for holes is the channel's valence edge less the insulator's, and that for electrons is the insulator's conduction edge less the channel's. By our own rule, the glass's valence edge passes over one filled level for every 20 anions, which in oxides usually puts it 0.2 to 0.7 eV under the highest, and with nitrogen can put it further. Its conduction edge passes over up to as many empty levels that are spread over fewer than ten atoms.", "notes_on_the_results": {"caveats": ["Half or more of this design's stacks partly crystallised, so its mean barriers aren't those of a wholly amorphous insulator."]}, "run_times": ["r²SCAN and HSE06 on the channel's crystal in our DFT code (4 atoms): 11 s on 16 vCPUs (Intel Xeon).", "melt, quench and vibrations of the glass with PET-MAD, 6 runs (97 atoms): 1,545 to 2,560 s each on 4 vCPUs (AMD EPYC).", "r²SCAN relaxation of the glass in our DFT code, 6 runs (97 atoms): 160 to 1,041 s each on 16 vCPUs (AMD EPYC, Intel Xeon).", "levels of the glass in our DFT code, once with HSE06 and twice with dielectric-dependent PBE0, 6 runs (97 atoms): 299 to 508 s each on 16 vCPUs (AMD EPYC).", "melt and quench of the insulator on the channel with PET-MAD, 10 runs (273 atoms): 1,044 to 17,045 s each on 16 vCPUs (AMD EPYC, Intel Xeon).", "r²SCAN relaxation of the stack in our DFT code, 10 runs (363 atoms): 685 to 1,256 s each on 16 vCPUs (AMD EPYC, Intel Xeon)."]}